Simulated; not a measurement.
{"formula": "Ta4W3Fe", "space_group": "Pmmm", "property": "altermagnetism and spin splitting", "method": {"name": "r²SCAN", "program": "dft", "known_error": "Its classing of a given order agreed with a second analysis for all 137 antiferromagnets in our tests, so it is as sure as the calculated order and structure."}, "notes": ["The values leave out spin–orbit coupling.", "The remaining notes are on the crystal's structure and ground state.", "r²SCAN puts the magnetic metals Cr, Fe and Co too low in energy beside many of their compounds, so one that has been made can seem unstable, most of all where that element is among its competing phases.", "r²SCAN can give a metal moments that are too large, or that the real one lacks, and can choose the wrong order."], "structure": {"cell": {"a": 3.209, "b": 4.514, "c": 8.974}, "sites": [["Ta", "1a", 0, 0, 0], ["Ta", "1c", 0, 0, 0.5], ["Ta", "2r", 0, 0.5, 0.2578], ["W", "1f", 0.5, 0.5, 0], ["W", "2s", 0.5, 0, 0.2544], ["Fe", "1h", 0.5, 0.5, 0.5]], "relaxed_in": "r²SCAN", "starting_structure": "a calculated one from the Alexandria database"}, "values": {"is_altermagnet": false, "largest_spin_moment_within_a_sphere_μB": 1.59}, "ground_state": {"method": "r²SCAN", "program": "dft", "energy_above_hull_meV_per_atom": 42, "magnetic_order": "antiferromagnetic"}, "notes_on_the_results": {"notes": ["In the calculated order, spins are parallel out to 7.85 Å, and opposed in all of the Fe–Fe pairs at 8.97 Å and in none at 9.03 Å. The real crystal's pattern can be another.", "It isn't an altermagnet, since a translation takes one spin's atoms to the other's, which makes the two spins' bands the same at every k-point. None of the orders that were searched is one."]}}